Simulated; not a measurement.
{"formula": "Cs2TcP2", "space_group": "Ibam", "property": "electric field gradients and quadrupole couplings", "method": {"name": "r²SCAN+rVV10", "program": "dft", "known_error": "In our tests on 74 crystals, none a known magnet or with a U, 83 quadrupole couplings lay typically 10% from the measured ones, but small ones can be far off, and in four salts with nearly degenerate d orbitals Fe's Mössbauer splittings were mostly 1.6 to 3 times too large."}, "notes": ["The gradients are for atoms at rest. Vzz is the tensor's principal value of largest size. A coupling is the size of eQVzz/h, for the isotope's tabulated quadrupole moment Q (Stone, IAEA, INDC(NDS)-0833, 2021).", "The gradients are those of the magnetic state, whose order, uneven filling of the orbitals or slight distortion can give a site a gradient or an asymmetry that the structure's symmetry forbids. Where it makes a site's atoms differ, the largest is given. An NQR line leaves out the hyperfine field of that order, which would split it."], "caution": "Some of these results are doubtful; see the notes after them.", "structure": {"cell": {"a": 7.674, "b": 13.972, "c": 6.033}, "sites": [["Cs", "8j", 0.1519, 0.345, 0], ["Tc", "4a", 0, 0, 0.25], ["P", "8j", 0.1593, 0.0874, 0]], "relaxed_in": "r²SCAN+rVV10", "starting_structure": "a guess, made by putting other elements into another crystal's structure, and relaxing or resizing it with learned potentials"}, "values": {"sites": {"Cs": {"Vzz_1e21_V_per_m2": -8.33, "asymmetry": 0.21, "Vzz_axis": "towards a neighbouring P", "isotope": "133Cs", "quadrupole_coupling_size_MHz": 0.691, "highest_NQR_line_MHz": 0.147}, "Tc": {"Vzz_1e21_V_per_m2": -7.39, "asymmetry": 0.2, "isotope": "99Tc", "quadrupole_coupling_size_MHz": 23.1, "highest_NQR_line_MHz": 3.83}, "P": {"Vzz_1e21_V_per_m2": -4.99, "asymmetry": 0.54}}}, "ground_state": {"method": "r²SCAN+rVV10", "program": "dft", "energy_above_hull_meV_per_atom": 0, "magnetic_order": "ferromagnetic", "kind_of_order_is_decided_in_this_method": false}, "notes_on_the_results": {"notes": ["At Tc and P, a coarser mesh of k-points may change the gradient by up to a quarter, or by 0.04 × 10²¹ V/m² where it is small.", "The remaining notes are on the crystal's structure and ground state.", "The magnetic order is undecided, since the lowest states are too close to rank with confidence. DFT often gives a metal weak moments that the real one lacks, so this one's may not be real."]}, "run_times": {"this_property": ["r²SCAN+rVV10 single point with electric field gradients, 2 runs (10 atoms, spin-polarised): 96 s (648 k-points) and 1.8 min (1,176 k-points) on 16 vCPUs (Intel Xeon)."]}}